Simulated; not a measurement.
{"formula": "ZrPtSi", "space_group": "Pnma", "property": "Seebeck coefficient against doping and temperature", "of": {"carriers": "electrons"}, "method": {"name": "Boltzmann equation at a constant relaxation time, on r²SCAN's bands with spin–orbit coupling", "program": "The DFT code and BoltzTraP2 26.3.1", "known_error": "In our tests on six undoped semimetals at 300 K, it had the wrong sign in four, and missed the measured coefficients by 9 to 177 μV/K. In later tests with the DFT code on ScAs and WSi₂, whose bands overlap by over 1 eV, it had the right signs, and missed their small coefficients by up to 7 μV/K. Our only test on a doped crystal whose bands overlap by over 0.1 eV in r²SCAN was Cu₃SbSe₄, which is really a semiconductor, and there it missed measured coefficients by up to 340 μV/K."}, "notes": ["BoltzTraP2 interpolated the bands from 715 k-points that symmetry leaves distinct, and misses further points near the edges by about 3 meV.", "Each mass is that of one parabolic band with as many electrons and the same conductivity or Seebeck coefficient. Those are of the electrons alone, and count the undoped crystal's own among them.", "The values without an axis are for grains of all orientations side by side.", "While one sign of carrier conducts, the coefficient depends on how the relaxation time changes with energy, and not on its length. The second set of values has scattering in proportion to the density of states, which in doped crystals missed measurements by more, nearly always falling short, and sometimes had the wrong sign. Among undoped semimetals it had the measured sign in CoSi, NbP, NbAs, TaAs and ScAs, but on r²SCAN's bands not in Fe₂VAl.", "Doping only moves the Fermi level in the static crystal's bands, which is crude at 10²¹ per cm³. Phonon drag and polarons are left out, and whether the crystal can be so doped or so heated isn't calculated."], "caution": "Some of these results are doubtful; see the notes after them.", "structure": {"cell": {"a": 6.629, "b": 3.912, "c": 7.567}, "sites": [["Zr", "4c", 0.024, 0.25, 0.1781], ["Pt", "4c", 0.1453, 0.25, 0.5647], ["Si", "4c", 0.2641, 0.25, 0.8785]], "relaxed_in": "r²SCAN", "starting_structure": "a measured one from the Crystallography Open Database"}, "values": {"net_doping_per_cm3": [1e+18, 1e+19, 1e+20, 1e+21], "seebeck_coefficient_microvolt_per_K": {"300 K": [-15, -16, -25, -27], "600 K": [-12, -13, -23, -54], "900 K": [-19, -20, -27, -66]}, "seebeck_coefficient_with_scattering_by_density_of_states_microvolt_per_K": {"300 K": [-37, -36, -30, 7], "600 K": [-46, -46, -41, 7], "900 K": [-41, -41, -38, -2]}, "seebeck_coefficient_by_axis_microvolt_per_K": {"a": {"300 K": [31, 30, 22, -48], "600 K": [58, 57, 46, -73], "900 K": [44, 43, 34, -64]}, "b": {"300 K": [-23, -24, -29, -24], "600 K": [-30, -31, -38, -49], "900 K": [-31, -31, -37, -59]}, "c": {"300 K": [-40, -42, -52, -22], "600 K": [-35, -37, -46, -54], "900 K": [-45, -45, -51, -77]}}, "conductivity_over_relaxation_time_1e18_per_ohm_m_s": {"300 K": [20, 20, 22, 46], "600 K": [26, 26, 27, 44], "900 K": [33, 33, 33, 44]}, "conductivity_over_relaxation_time_by_axis_1e18_per_ohm_m_s": {"a": {"300 K": [15, 15, 14, 19], "600 K": [17, 17, 16, 20], "900 K": [22, 22, 21, 23]}, "b": {"300 K": [29, 29, 32, 68], "600 K": [36, 36, 37, 64], "900 K": [44, 44, 45, 61]}, "c": {"300 K": [17, 17, 20, 52], "600 K": [25, 25, 26, 49], "900 K": [32, 32, 33, 48]}}, "undoped_seebeck_coefficient_microvolt_per_K": {"300 K": -15, "600 K": -12, "900 K": -19}, "undoped_seebeck_coefficient_with_scattering_by_density_of_states_microvolt_per_K": {"300 K": -37, "600 K": -46, "900 K": -41}, "undoped_seebeck_coefficient_by_axis_microvolt_per_K": {"a": {"300 K": 31, "600 K": 58, "900 K": 44}, "b": {"300 K": -23, "600 K": -30, "900 K": -31}, "c": {"300 K": -40, "600 K": -35, "900 K": -45}}, "undoped_conductivity_over_relaxation_time_1e18_per_ohm_m_s": {"300 K": 20, "600 K": 26, "900 K": 33}, "undoped_conductivity_over_relaxation_time_by_axis_1e18_per_ohm_m_s": {"a": {"300 K": 15, "600 K": 17, "900 K": 22}, "b": {"300 K": 29, "600 K": 36, "900 K": 44}, "c": {"300 K": 17, "600 K": 25, "900 K": 32}}, "undoped_carriers_of_each_sign_per_cm3": {"300 K": 1.4e+20, "600 K": 2.4e+20, "900 K": 4.1e+20}, "fermi_level_above_the_conduction_band_bottom_eV": {"300 K": [0.13, 0.13, 0.15, 0.34], "600 K": [0.14, 0.15, 0.16, 0.31], "900 K": [0.16, 0.16, 0.17, 0.29]}, "conductivity_mass_in_electron_masses": {"300 K": [0.33, 0.33, 0.35, 0.61], "600 K": [0.42, 0.42, 0.43, 0.66], "900 K": [0.56, 0.56, 0.58, 0.77]}, "seebeck_mass_in_electron_masses": {"300 K": [0.78, 0.79, 0.82, 0.92], "600 K": [0.85, 0.85, 0.86, 1.1], "900 K": [1.0, 1.0, 1.0, 1.2]}, "highest_power_factor_over_relaxation_time_1e10_W_per_m_K2_s": {"300 K": 3.3, "600 K": 13, "900 K": 19}, "doping_at_that_power_factor_per_cm3": {"300 K": 1e+21, "600 K": 1e+21, "900 K": 1e+21}, "seebeck_coefficient_at_that_power_factor_microvolt_per_K": {"300 K": -27, "600 K": -54, "900 K": -66}, "overlap_of_these_bands_eV": 0.28}, "ground_state": {"method": "r²SCAN", "program": "dft", "energy_above_hull_meV_per_atom": 0, "magnetic_order": "none"}, "notes_on_the_results": {"notes": ["The undoped crystal's own electrons and holes change the coefficient by 10 μV/K or more up to 10²⁰ per cm³ at 300 K, up to 10²⁰ at 600 K and up to 10²¹ at 900 K, and the second set's often at heavier doping and lower temperature too. Those values hang on the overlap, and on giving electrons and holes the same relaxation time. HSE06 gives these bands no gap.", "The bands have an overlap of 0.28 eV, against an overlap of 0.36 eV without spin–orbit coupling. A narrow gap or an overlap can change much with the method, and these results with it.", "Within 0.3 eV of their bottom, the conduction bands have minima at a point near k = (0.4, 0, 0.44) (4 valleys) and at a point near k = (0, 0, 0.35) (2 valleys, 0.13 eV higher). Here k is in the reciprocal axes of the conventional cell. Valleys with a barrier of under 15 meV between them count as one.", "If the real crystal has a gap, even HSE06 may leave it too narrow or closed, since the structure was relaxed without one, which can move the bonds that set it.", "The undoped values hang on the overlap, and the coefficient above all on the assumption that electrons and holes have the same relaxation time.", "The highest power factor is sought among the dopings of 10¹⁷ to 10²¹ per cm³ that give the coefficient the carriers' own sign, and leave the Fermi level within 0.5 eV of the overlap. At 300, 600 and 900 K it is still rising at one of those limits. At 300, 600 and 900 K its coefficient is under 100 μV/K in size, so the carriers' own conduction of heat would leave a poor thermoelectric."]}, "run_times": {"this_property": ["r²SCAN+SOC single point with band energies, 4 runs (12 atoms, 270 k-points): from 26 s (bands at 45 k-points) to 69 s (bands at 253 k-points) on 16 vCPUs (AMD EPYC), summing to 3.7 min.", "BoltzTraP2, band interpolation and Boltzmann transport (12 atoms, 11 bands, 715 irreducible k-points): 20 s on 4 vCPUs (Intel Xeon).", "BoltzTraP2, band interpolation and search for valleys (12 atoms, 11 bands, 715 irreducible k-points): 16 s on 4 vCPUs (Intel Xeon).", "Together these used 62 vCPU-minutes."]}}